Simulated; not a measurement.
{"material": "amorphous Zr₅₈Ti₂₆Si₁₁Hf₅ oxide", "family": "amorphous high-κ oxides", "design": {"base": "Zr", "second": "Si", "second_percent": 11, "third": "Ti", "third_percent": 26, "fourth": "Hf", "fourth_percent": 5, "nitrogen": 0}, "nominal_atomic_percent": {"Hf": 1.67, "O": 66.67, "Si": 3.67, "Ti": 8.67, "Zr": 19.33}, "method": "One cell of this glass, which learned potentials quenched from the melt and DFT then relaxed. One cell's values scatter about the glass's. Springs kept the hot anions from pairing. So fast a quench leaves more disorder than a real glass has, and the composition may really crystallise or unmix. VASP then calculated the cells in r²SCAN+rVV10 at one k-point, without spin. A cell counts as relaxed if no force is over 0.15 eV/Å. A learned potential proposes how the ions follow a strain or a field, and directions in which it slides are pinned. That can leave one cell's modulus a fifth too high. The moduli are Voigt's averages, an upper bound. Neighbours are counted within 1.32 times the cation's usual distance to its three nearest anions, and their means are over the cations. The mean bond length averages each kind of bond's median. The formation energy is from the elements' crystals and molecules, whose runs had their own cutoff and k-meshes, with no correction. The electrons' responses are plain r²SCAN's. The spectrum is of independent electrons on a finer mesh, with the empty bands raised by HSE06's shift. Tauc's line is fitted where α is 30,000 to 200,000 per cm, and no gap is given where it ends well below the cells' lowest transitions. The index is at 633 nm, from ε∞ in a finite field, with that spectrum's dispersion.", "check_against_measurements": {"summary": "Against measurements on dense films and bulk glasses of oxides and oxynitrides, this method's mean error, and its root-mean-square error in a change, were: density 1% low and 5% (45 cases); Young's modulus 18% low and 21% (29 cases); index 1% high and 3% (34 cases); dielectric constant κ 3% low and 37% (76 cases); Tauc gap 13% low and 23% (31 cases, and 1 with no value). Over amorphous materials of all sorts, they were 1% high and 2% for 50 bond lengths, and 1% high and 13% for 53 coordination numbers. No formation energy or thermal conductivity was compared.", "properties": {"density": {"bar": "met", "least_change_taken_as_resolved": "12%"}, "Young's modulus": {"bar": "missed, with an error in a change of 21% (23% among films), against a bar of 11% and 64% for predicting no change", "least_change_taken_as_resolved": "26%"}, "refractive index": {"bar": "missed, with an error in a change of 4.1% among films, against a bar of 3.5% and 19% for predicting no change", "least_change_taken_as_resolved": "7%"}, "dielectric constant κ": {"bar": "missed, with an error in a change of 37% (45% among films), against a bar of 15% and 90% for predicting no change", "least_change_taken_as_resolved": "57%"}, "Tauc gap": {"bar": "missed, with an error in a change of 23%, against a bar of 9% and 39% for predicting no change", "least_change_taken_as_resolved": "26%"}, "mean bond length": {"bar": "missed, with an error in a change of 2.7% among films, against a bar of 2% and 22% for predicting no change", "least_change_taken_as_resolved": "4%"}, "mean coordination number": {"bar": "missed, with an error in a change of 13% (15% among films), against a bar of 10% and 69% for predicting no change", "least_change_taken_as_resolved": "17%"}}}, "known_limit": "In the comparison with measurements, five of nine films with much La or Zr had a calculated κ of 1.6 to 1.8 times the measured one, though two of LaLuO₃ had a third too little. So a rise in κ that comes from adding either may not be real.", "atoms_in_the_cell": {"Hf": 2, "O": 66, "Si": 3, "Ti": 9, "Zr": 19}, "density_g_per_cm3": 5.004, "youngs_modulus_gpa": 112.959, "mean_coordination": 5.848, "mean_bond_length_angstrom": 2.049, "formation_energy_ev_per_atom": -3.473, "bulk_modulus_gpa": 101.693, "shear_modulus_gpa": 42.954, "failures": [], "structure_from_the_learned_potential": {"cubic_cell_side_angstrom": 10.672, "positions_angstrom": {"Hf": [[5.865, 10.138, 7.16], [10.352, 4.161, 9.857]], "O": [[8.357, 6.972, 1.722], [8.473, 3.87, 7.405], [0.252, 5.974, 9.236], [0.75, 0.194, 9.392], [4.397, 4.11, 0.994], [3.052, 9.847, 10.199], [9.058, 8.71, 5.268], [4.007, 3.276, 6.183], [9.461, 0.508, 6.77], [8.04, 1.178, 2.823], [5.068, 0.465, 9.075], [2.246, 5.138, 0.537], [9.916, 8.255, 8.255], [4.099, 0.541, 6.581], [2.971, 4.619, 9.018], [1.998, 5.081, 5.872], [8.604, 2.287, 5.0], [7.102, 3.58, 2.042], [6.386, 9.346, 0.423], [0.495, 3.886, 7.942], [5.094, 0.458, 2.598], [9.232, 9.221, 10.628], [5.017, 8.685, 8.48], [5.101, 5.818, 3.26], [3.33, 9.744, 4.275], [8.668, 9.537, 2.842], [2.855, 2.15, 8.898], [8.451, 4.388, 10.091], [6.408, 1.338, 0.568], [0.311, 6.299, 4.102], [7.429, 6.719, 4.274], [1.368, 1.902, 6.527], [1.088, 2.726, 0.087], [7.709, 9.275, 7.561], [3.935, 9.162, 1.759], [4.925, 2.888, 3.845], [0.146, 0.259, 4.315], [5.437, 6.132, 8.562], [9.902, 2.13, 9.095], [3.735, 7.097, 10.528], [10.439, 2.826, 2.73], [2.247, 1.622, 3.723], [2.502, 4.529, 3.171], [10.312, 4.055, 5.432], [4.463, 6.231, 5.704], [6.463, 4.061, 5.59], [9.869, 1.055, 0.827], [10.328, 5.316, 0.935], [1.834, 9.884, 7.023], [7.805, 6.898, 9.631], [7.564, 6.365, 6.953], [2.639, 7.018, 2.248], [5.479, 8.394, 6.1], [6.641, 1.479, 7.396], [7.945, 0.505, 9.565], [8.622, 4.748, 3.579], [0.156, 7.75, 1.939], [10.014, 6.328, 6.35], [3.775, 1.801, 0.65], [2.776, 7.089, 7.914], [5.651, 8.649, 3.5], [6.041, 3.424, 9.197], [1.367, 10.534, 1.74], [6.613, 0.227, 5.254], [1.157, 7.873, 10.268], [5.831, 6.271, 0.88]], "Si": [[0.161, 1.427, 10.264], [4.49, 9.74, 3.188], [0.457, 5.466, 5.519]], "Ti": [[8.731, 2.895, 3.179], [2.996, 3.351, 10.489], [6.485, 1.697, 9.249], [5.698, 7.276, 4.639], [4.516, 7.168, 7.397], [8.806, 7.79, 6.912], [2.126, 6.429, 9.47], [3.937, 5.969, 1.319], [0.801, 1.208, 2.853]], "Zr": [[5.982, 7.635, 10.062], [8.582, 0.112, 4.67], [7.065, 5.577, 2.397], [5.722, 2.216, 5.698], [8.27, 4.911, 5.631], [9.4, 10.186, 8.582], [9.308, 7.762, 3.349], [2.381, 3.511, 7.395], [2.118, 0.278, 5.369], [1.996, 8.783, 1.16], [1.08, 5.662, 2.287], [8.111, 10.633, 1.02], [7.248, 4.987, 8.668], [3.843, 4.589, 4.574], [9.764, 7.267, 10.599], [10.013, 2.488, 6.858], [5.332, 2.524, 1.934], [2.79, 0.146, 8.461], [4.705, 10.595, 0.447]]}}, "structure_relaxed_by_dft": {"cubic_cell_side_angstrom": 10.67, "positions_angstrom": {"Hf": [[5.882, 10.124, 7.167], [10.342, 4.157, 9.863]], "O": [[8.374, 6.966, 1.719], [8.479, 3.867, 7.417], [0.246, 5.967, 9.243], [0.76, 0.194, 9.394], [4.405, 4.123, 0.973], [3.051, 9.842, 10.2], [9.058, 8.707, 5.27], [3.978, 3.285, 6.175], [9.467, 0.496, 6.77], [8.019, 1.181, 2.828], [5.073, 0.462, 9.074], [2.241, 5.142, 0.53], [9.907, 8.239, 8.271], [4.135, 0.572, 6.565], [2.976, 4.621, 9.018], [1.999, 5.078, 5.862], [8.639, 2.279, 4.994], [7.101, 3.584, 2.021], [6.384, 9.349, 0.408], [0.492, 3.889, 7.946], [5.096, 0.462, 2.604], [9.232, 9.226, 10.627], [4.988, 8.697, 8.469], [5.113, 5.811, 3.256], [3.328, 9.742, 4.279], [8.669, 9.546, 2.844], [2.869, 2.159, 8.909], [8.436, 4.39, 10.083], [6.399, 1.343, 0.569], [0.296, 6.282, 4.096], [7.449, 6.718, 4.26], [1.372, 1.881, 6.558], [1.089, 2.724, 0.096], [7.711, 9.267, 7.574], [3.936, 9.168, 1.761], [4.948, 2.903, 3.849], [0.169, 0.256, 4.306], [5.43, 6.148, 8.531], [9.904, 2.13, 9.098], [3.729, 7.095, 10.515], [10.448, 2.835, 2.73], [2.257, 1.642, 3.746], [2.52, 4.536, 3.141], [10.309, 4.051, 5.444], [4.467, 6.239, 5.692], [6.456, 4.028, 5.647], [9.855, 1.063, 0.826], [10.322, 5.308, 0.934], [1.863, 9.866, 7.027], [7.79, 6.902, 9.62], [7.555, 6.367, 6.933], [2.646, 7.024, 2.241], [5.483, 8.392, 6.099], [6.648, 1.478, 7.397], [7.938, 0.505, 9.564], [8.601, 4.722, 3.582], [0.17, 7.756, 1.942], [10.019, 6.327, 6.363], [3.767, 1.807, 0.663], [2.758, 7.073, 7.902], [5.654, 8.642, 3.502], [6.021, 3.428, 9.196], [1.381, 10.556, 1.732], [6.618, 0.208, 5.263], [1.158, 7.874, 10.262], [5.825, 6.289, 0.882]], "Si": [[0.166, 1.423, 10.269], [4.493, 9.738, 3.194], [0.455, 5.465, 5.522]], "Ti": [[8.731, 2.881, 3.171], [2.994, 3.359, 10.493], [6.487, 1.702, 9.242], [5.715, 7.27, 4.645], [4.49, 7.182, 7.384], [8.815, 7.768, 6.907], [2.115, 6.428, 9.473], [3.945, 5.971, 1.323], [0.818, 1.228, 2.851]], "Zr": [[5.97, 7.641, 10.05], [8.58, 0.114, 4.676], [7.071, 5.577, 2.38], [5.653, 2.172, 5.712], [8.249, 4.884, 5.625], [9.394, 10.172, 8.583], [9.316, 7.772, 3.35], [2.373, 3.519, 7.401], [2.095, 0.271, 5.367], [1.996, 8.787, 1.155], [1.08, 5.665, 2.282], [8.102, 10.635, 1.02], [7.229, 4.98, 8.656], [3.844, 4.593, 4.568], [9.757, 7.272, 10.59], [10.005, 2.487, 6.866], [5.335, 2.529, 1.931], [2.793, 0.149, 8.466], [4.702, 10.602, 0.451]]}}, "run_times": ["melt and quench on the learned potential PET-MAD-S 1.6 (with VASP's single points, to correct its pressure), 6 runs (99 to 102 atoms): 6,807 to 7,824 s each on 4 vCPUs (AMD EPYC).", "r²SCAN+rVV10 relaxation in VASP, 6 runs (99 to 102 atoms): 439 to 1,192 s each on 16 vCPUs (AMD EPYC).", "r²SCAN response to a field in VASP, 4 runs (99 to 102 atoms): 1,047 to 2,286 s each on 16 vCPUs (AMD EPYC, Intel Xeon).", "r²SCAN+rVV10 force constants in VASP, 4 runs (99 to 102 atoms): 703 to 932 s each on 16 vCPUs (AMD EPYC, Intel Xeon).", "r²SCAN+rVV10 elastic constants in VASP, 6 runs (99 to 102 atoms): 886 to 1,929 s each on 16 vCPUs (AMD EPYC, Intel Xeon).", "HSE06 levels in VASP, 4 runs (99 to 102 atoms): 291 to 383 s each on 16 vCPUs (AMD EPYC).", "r²SCAN optical spectrum in VASP, 4 runs (99 to 102 atoms): 557 to 1,411 s each on 16 vCPUs (AMD EPYC, Intel Xeon)."]}